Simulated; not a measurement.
{"formula": "NiCo5O12", "space_group": "P-1", "property": "magnetic ordering temperature, exchange couplings and magnons", "method": {"name": "r²SCAN+U+rVV10 (U = 2.4 eV on Ni and 2.3 eV on Co) fit to collinear orders' energies, with a classical Monte Carlo", "program": "The DFT code and UppASD 6.0.2", "known_error": "On oxides and fluorides with a U it was mostly too low, and came within a quarter of the measured ordering temperature for 7 of 9 in our first test but only 1 of 11 in a second, where it gave 0.1 to 2 times the measured one, and it was far too high for a ferromagnetic iodide."}, "notes": ["These values belong to the calculated collinear order, which may well not be the real one, and another order would have others.", "The couplings are from the energies of collinear orders, with the relaxed crystal held. 23 runs were made, in cells of up to 72 atoms. The k-meshes have 27 to 36 points.", "The model leaves out anisotropy, which can hold a collinear order against a small gain.", "The Curie–Weiss temperature is much rougher than an ordering temperature, and can have the wrong sign where couplings compete.", "A coupling's neighbours are the number of such pairs that an atom of its first site has, on average.", "With the same couplings, quantum spins S would have mean-field and Curie–Weiss temperatures (S + 1)/S times as large as these classical ones.", "With a U the couplings and magnons may still be too strong. Classical spins order too low, which can hide that in the temperature.", "An element's sites are numbered as they come in the structure.", "The remaining notes are on the crystal's structure and ground state.", "The crystal's structure is within 0.1 Å of space group C2/m.", "In our tests on oxides, the gap in r²SCAN with a U missed measured ones by 0.5 eV on average, and was about as often too wide as too narrow.", "r²SCAN+U+rVV10 can choose the wrong magnetic order, or give one to a crystal that really has none.", "With a U, an order of the d orbitals can distort a crystal far more than it really does."], "caution": "Some of these results are doubtful; see the notes after them.", "structure": {"cell": {"a": 4.837, "b": 4.837, "c": 8.832, "alpha": 79.57, "beta": 84.75, "gamma": 60.48}, "sites": [["Ni", "1a", 0, 0, 0], ["Co", "1g", 0, 0.5, 0.5], ["Co", "2i", 0.3335, 0.3335, 0], ["Co", "2i", 0.3333, 0.8334, 0.5], ["O", "2i", 0.0002, 0.8689, 0.3927], ["O", "2i", 0.0005, 0.7025, 0.8932], ["O", "2i", 0.3302, 0.6339, 0.1076], ["O", "2i", 0.3331, 0.0351, 0.8932], ["O", "2i", 0.333, 0.4645, 0.6074], ["O", "2i", 0.3336, 0.2022, 0.3926]], "relaxed_in": "r²SCAN+U+rVV10 (U = 2.4 eV on Ni and 2.3 eV on Co)", "starting_structure": "a calculated one from the Materials Project"}, "values": {"neel_temperature_K": null, "mean_field_temperature_K": null, "curie_weiss_temperature_K": -93, "model_keeps_the_order": false, "magnon_bandwidth_meV": null, "mean_spins_with_what_they_induce_μB": {"Co1": 1.0, "Co2": 1.0, "Co3": 1.0}, "chief_couplings": [{"pair": "Co2–Co2", "distance_Å": 2.78, "neighbours": 1, "spins": "parallel", "J_meV": -6.3}, {"pair": "Co2–Co2", "distance_Å": 2.81, "neighbours": 1, "spins": "opposed", "J_meV": -8.2}, {"pair": "Co2–Co2", "distance_Å": 2.81, "neighbours": 1, "spins": "opposed", "J_meV": -8.0}, {"pair": "Co1–Co3", "distance_Å": 2.79, "neighbours": 2, "spins": "parallel", "J_meV": -2.4}, {"pair": "Co1–Co3", "distance_Å": 2.81, "neighbours": 2, "spins": "opposed", "J_meV": -4.8}, {"pair": "Co1–Co3", "distance_Å": 2.81, "neighbours": 2, "spins": "opposed", "J_meV": -4.7}, {"pair": "Co3–Co3", "distance_Å": 2.81, "neighbours": 1, "spins": "opposed", "J_meV": -6.6}, {"pair": "Co3–Co3", "distance_Å": 2.81, "neighbours": 1, "spins": "opposed", "J_meV": -3.2}, {"pair": "Co1–Co1", "distance_Å": 4.84, "neighbours": 2, "spins": "opposed", "J_meV": -3.7}]}, "ground_state": {"method": "r²SCAN+U+rVV10", "program": "dft", "energy_above_hull_meV_per_atom": 193, "magnetic_order": "antiferromagnetic"}, "notes_on_the_results": {"notes": ["They are fitted to E = −Σ J e·e over pairs of unit vectors, so a positive J favours parallel spins. There are 16 couplings, out to 4.8 Å, which take in those of longer bonds. Of the couplings, 7 are too small to tell from none, and taken as none. The fit has no separate term for 5 bonds within that reach, the shortest at 4.84 Å, so their couplings are either missing or taken in by others. The fit misses the energies by 0.33 meV per spin, where those energies span 20 meV per spin. So large a misfit could hide weak couplings that matter, so the results are rough.", "All of one atom's couplings add up to: Co1 +21.6, Co2 +10.0, Co3 +17.0 meV. In such a sum each counts as positive where it favours this order. In the model, parallel spins lie 20 meV per spin above this order, with the structure held.", "Cooled in UppASD, the model ends in a spiral or canted state, 2.5 meV per spin below this order. That gain is 24.9% of the cooled state's energy. In that state the Co2–Co2 pairs at 2.78 Å that are parallel in this order have a mean cosine of −1.00.", "In a classical Monte Carlo (UppASD) the cooled state orders at 32 K, against 87 K in mean field. Since that state isn't the collinear order that was calculated, neither of its temperatures is given as a value. In one direction its order has next to no stiffness, since its layers or chains are hardly coupled or since couplings cancel, and a lone layer or chain of such spins never quite orders. So the Monte Carlo's figure is only an estimate: the temperature at which the order spreads across the finite sample that was simulated, or across one of its layers. Whether and where the real crystal orders would depend on its anisotropy and on quantum fluctuations, which are left out.", "The remaining notes are on the crystal's structure and ground state.", "The crystal's relaxation began in space group C2/m with 18 atoms in the primitive cell, and didn't keep that symmetry."]}, "run_times": {"this_property": ["r²SCAN+U+rVV10 single point, 23 runs (spin-polarised): from 21 s (36 atoms, 36 k-points) to 91 s (72 atoms, 3×3×3 k-mesh) on 16 vCPUs, summing to 22 min.", "UppASD, classical Heisenberg Monte Carlo temperature scan with the model's ground state (10 spins and 24 couplings per cell, supercells of some thousands of spins): 49 s on 16 vCPUs (Intel Xeon).", "Together these used 6.1 vCPU-hours."]}}